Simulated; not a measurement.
{"formula": "La3Pd2Al4", "space_group": "C2/m", "property": "Bader charges", "method": {"name": "r²SCAN, with Bader's analysis of the density", "program": "our DFT code", "known_error": "In our tests on over 100 crystals, our DFT code's and VASP's mean charges of an element differed by 0.01 e in the median, and by about 0.3 e at most, in perchlorates, where our DFT code's match a calculation with all the electrons."}, "notes": ["Sites are numbered by element in the order of the structure's list, and are given only where an element's atoms differ by 0.05 e or more.", "A Bader charge is not an oxidation state: in a salt it's usually smaller, and in an alloy it also counts how the atoms share the space.", "Our own script averages the atoms' charges, and gives any maximum of the density on a bond between two like atoms of a non-metal or metalloid to those atoms.", "Electrons between the atoms, as in an electride, count as an atom's unless the density has a maximum there."], "caution": "The crystal's structure or ground state is in some doubt; see the notes after the results.", "values": {"mean_charges_e": {"La": 1.26, "Pd": -2.19, "Al": 0.15}, "charges_of_unlike_sites_e": {"La1": 1.14, "La2": 1.31, "Al1": 0.63, "Al2": -0.32}, "mean_basin_volumes_Å3": {"La": 24.8, "Pd": 29.7, "Al": 19.7}}, "structure": {"cell": {"a": 11.141, "b": 4.58, "c": 8.532, "beta": 102.32}, "sites": [["La", "2a", 0, 0, 0], ["La", "4i", 0.3951, 0, 0.2986], ["Pd", "4i", 0.3085, 0, 0.6358], ["Al", "4i", 0.1136, 0, 0.4172], ["Al", "4i", 0.2783, 0, 0.9196]], "relaxed_in": "r²SCAN", "starting_structure": "a calculated one from the Alexandria database"}, "ground_state": {"method": "r²SCAN", "program": "our DFT code", "energy_above_hull_meV_per_atom": 91, "magnetic_order": "none"}, "notes_on_the_results": {"notes": ["The remaining notes are on the crystal's structure and ground state.", "Started from a learned potential's guess instead, DFT relaxes the crystal into another form, with space group C2/m and 23.96 Å³ per atom, which is 26 meV per atom lower.", "Another structure of this formula, one from Alexandria in space group C2/m too but with its atoms arranged differently, lies 41 meV per atom below the crystal."]}, "run_times": {"this_property": ["Our DFT code, r²SCAN single point with Bader charges (9 atoms, 450 k-points): 8 s on 16 vCPUs (AMD EPYC)."]}}